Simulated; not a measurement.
{"step": "CH3CH2OH* → CH3CH2O* + H*", "covered_by": "dmbd*, 2 in the cell, or 1.3 a nm²", "abbreviations": {"dmbd": "2,3-dimethylbutadiene, C6H10"}, "face": "Ru(0001)", "about": "Part of a network of reactions for the thermal atomic layer deposition of Ru on itself. The slab was cut from the crystal at rev-vdW-DF2's lattice (a = 2.711, c = 4.276 Å), and is 6.4 Å thick, with its lowest 50% of atoms held. In rev-vdW-DF2's tests of this slab with Cl, CO and an adatom, a finer k-mesh than the energies' moved an energy of adsorption by up to 0.01 eV (0.5%), a wider cell (where the site was the same) by 0.01 eV (0.6%), and more held layers by 0.07 eV (3.3%), where the percentages are of those energies' mean size.", "method": "Plane-wave PAW DFT in our DFT code. rev-vdW-DF2 made the structures and vibrations, from starts that learned potentials proposed, and r²SCAN+rVV10, optB88-vdW and RPBE are single points on those structures. optB88-vdW is close kin to rev-vdW-DF2, so their agreement shows little. RPBE has no dispersion, so it binds large fragments too weakly, to the slab and to each other. A star marks what is adsorbed. Energies are electronic, with no zero-point energy unless they say so. PET-MAD ran with D3 dispersion. The slab is Ru100, with its lowest 50 atoms held, in a cell of 1.59 nm² by 25 Å, with a dipole correction. Its k-mesh is 2×2 shifted for structures and 3×3 shifted for energies, which are extrapolated from a Gaussian smearing of 0.2 eV. Each energy had a search for lower electronic states. rev-vdW-DF2's also tested for a magnet, and the other methods have spin only where it found one. In a bond or a structure the slab's atoms are marked (s) and the layer's (l), and z is from the slab's highest atom under the layer alone. Atoms count as bonded within 1.22 times the sum of their covalent radii plus 0.1 Å, and hollows of different stacking aren't told apart. Wavenumbers are with the slab held still, so by the reduced mass the stretch of a bond to one of its atoms is too low, by up to about half where that atom is much the lighter. The layer is held still too, so the stretch of a heavy atom's bond to one of its light atoms can be several times too low. The layer's copies are spectators, and whatever the equation names is added to them. Every structure has that same count, which stay whole on the slab but are arranged anew, and its energy is taken against the layer alone, as its own search arranged it, which needn't be the lowest way. What is added can squeeze the spectators into the rest of a small cell, which can cost more than on a wide face at this coverage. Only a metal atom that is added, bare or in a complex, may bond to spectators, and not if one of its ligands is their like. Any other bond to one counts as another species, and so as another step. Whether such a layer would form, or last at a process's temperature, isn't tested here. Each reactant and product is at its lowest found, in a cell of its own with the whole layer.", "the_layer_alone_in_rev-vdW-DF2": {"copies_by_their_bonds": {"C to 1 Ru (×2); C to 2 Ru; C to 3 Ru; H to 1 Ru (×2)": 1, "C to 1 Ru (×3); C to 3 Ru": 1}}, "search": "The learned potential PET-MAD began 18 scans and 40 guesses with the bonds half made, tried tops in 64 further arrangements of the spectators, and refined the lowest. DFT tried 3 of its lowest paths, and a lower one may exist. Moves between sites, of the spectators too, are taken to be faster than the step.", "known_errors": ["Against 15 barriers of small molecules on Ru, Rh, Ir and NiAl, derived from measurements (three are those of functionals that match molecular beams, one of them RPBE), the mean absolute error was 0.41 eV (46% of the mean size) in rev-vdW-DF2, 0.50 (55%) in r²SCAN+rVV10, 0.35 (39%) in optB88-vdW and 0.16 (18%) in RPBE. On average rev-vdW-DF2 put the 7 from the gas 0.56 eV (77%) too low, the 5 splittings on the surface 0.29 eV (31%) too low and the 3 recombinations 0.28 eV (22%) too high. In rev-vdW-DF2, 29 differences between them of over 0.2 eV (0.87 on average) were 58% off, and 86% had the right sign. So rev-vdW-DF2 missed our pass mark (0.2 eV and 25%, with differences under 50% off and 85% right in sign). RPBE met it. Trends between faces are barely tested. No measured case had a halogen, a precursor or a large ligand, or was on Mo or a silicide.", "That check is of clean faces. Among spectators only two values were checked, water's binding among O on Ru and CO's barrier to burning among O on Rh (with 0.44 of a layer, against the measured 0.5), and the mean absolute error was 0.18 eV (20% of the mean size) in rev-vdW-DF2, 0.33 (37%) in r²SCAN+rVV10, 0.18 (21%) in optB88-vdW and 0.27 (30%) in RPBE. These are too few for a pass.", "A lower arrangement may exist. A fragment that is no step's reactant has seldom had such a start.", "Of 161 random states and tops on covered faces, a search twice as long from another seed found one lower by over 0.1 eV for 29 (18%), by 1.12 eV at most, and only a higher one for 25. It found one for 1 of the 2 that had none.", "In 14 random cases with no spin in the narrower cells, VASP's r²SCAN+rVV10 gave the saddles' heights over their two ends within 0.008 eV of this program's on average (1.0% of their mean size), and 0.04 eV at worst."], "outcome": "The top is a saddle that was converged on DFT's forces, with a negative curvature along its mode. DFT relaxations from its two sides gave the structures before and after it. Those could stop at 0.05 eV/Å, so either may be a shelf and no true minimum.", "top_above_the_reactants_eV": {"covered": {"rev-vdW-DF2": 0.68, "r²SCAN+rVV10": 0.73, "optB88-vdW": 0.73, "RPBE": 0.82, "range": "0.14 eV, 19% of their mean size (0.05 eV without RPBE)"}, "clean": {"rev-vdW-DF2": 0.72, "r²SCAN+rVV10": 0.77, "optB88-vdW": 0.77, "RPBE": 0.85}}, "top_above_the_free_molecule_eV": {"covered": {"rev-vdW-DF2": -0.06, "r²SCAN+rVV10": -0.18, "optB88-vdW": -0.08, "RPBE": 0.94, "range": "1.12 eV, 356% of their mean size (0.12 eV without RPBE)", "signs": "differ, but only by RPBE's"}, "clean": {"rev-vdW-DF2": -0.12, "r²SCAN+rVV10": -0.25, "optB88-vdW": -0.11, "RPBE": 0.83}}, "top_above_the_products_eV": {"covered": {"rev-vdW-DF2": 1.37, "r²SCAN+rVV10": 1.46, "optB88-vdW": 1.31, "RPBE": 1.32, "range": "0.15 eV, 11% of their mean size (0.15 eV without RPBE)"}, "clean": {"rev-vdW-DF2": 1.47, "r²SCAN+rVV10": 1.6, "optB88-vdW": 1.47, "RPBE": 1.39}}, "reaction_energy_eV": {"covered": {"rev-vdW-DF2": -0.69, "r²SCAN+rVV10": -0.73, "optB88-vdW": -0.58, "RPBE": -0.49, "range": "0.24 eV, 39% of their mean size (0.15 eV without RPBE)", "signs": "agree"}, "clean": {"rev-vdW-DF2": -0.75, "r²SCAN+rVV10": -0.83, "optB88-vdW": -0.7, "RPBE": -0.54}}, "rise_of_the_top_from_the_clean_face_eV": {"rev-vdW-DF2": 0.06, "r²SCAN+rVV10": 0.07, "optB88-vdW": 0.03, "RPBE": 0.11, "range": "0.08 eV, of values near zero (0.04 eV without RPBE)", "signs": "too near zero to tell"}, "rates": {"about": "By transition-state theory, at kT/h over the highest in free energy of the top and the two sides, with no tunnelling, diffusion or count of equivalent paths. Where two fragments meet, a constant is per site, and is to be multiplied by both coverages. The adsorbate's atoms vibrate harmonically on a rigid slab, with imaginary modes and those under 50 cm⁻¹ raised to that, which understates the entropy of what is loosely bound. They leave out the layer's own vibrations and the entropy of its arrangements.", "°C": [200, 300, 400], "forward": {"rev-vdW-DF2_zero_point_change_to_the_top_eV": -0.23, "rev-vdW-DF2_prefactor_over_the_top_at_300_°C_per_s": "4.3e+12", "log10_rate_constant_per_s": {"rev-vdW-DF2": [7.8, 8.7, 9.3], "r²SCAN+rVV10": [7.3, 8.3, 9.0], "optB88-vdW": [7.3, 8.3, 9.0], "RPBE": [6.3, 7.5, 8.3], "range": [1.5, 1.2, 1.0], "range_without_RPBE": [0.5, 0.4, 0.3]}}, "backward": {"rev-vdW-DF2_zero_point_change_to_the_top_eV": -0.12, "rev-vdW-DF2_prefactor_over_the_top_at_300_°C_per_s": "1.8e+13", "log10_rate_constant_per_s": {"rev-vdW-DF2": [-0.2, 2.2, 3.9], "r²SCAN+rVV10": [-1.2, 1.4, 3.2], "optB88-vdW": [0.4, 2.7, 4.4], "RPBE": [0.4, 2.7, 4.3], "range": [1.6, 1.3, 1.2], "range_without_RPBE": [1.6, 1.3, 1.2]}}, "from_the_gas": {"about": "Of an ideal gas that is trapped at every collision, and then either leaves or takes this step, on 15 sites a nm². It assumes a free way to where the path begins, which may be a ready hole in the layer, so the real chance may be orders of magnitude lower.", "collisions_per_site_and_s_at_10_Pa": [12000.0, 11000.0, 10000.0], "log10_chance_per_collision_if_the_way_in_is_free": {"rev-vdW-DF2": [-1.4, -1.7, -1.9], "r²SCAN+rVV10": [-0.3, -0.7, -1.0], "optB88-vdW": [-1.2, -1.5, -1.8], "RPBE": [-12.0, -10.5, -9.3], "range": [11.7, 9.8, 8.3], "range_without_RPBE": [1.1, 1.0, 0.9]}}}, "in_rev-vdW-DF2": {"apart": {"CH3CH2OH*": "O to 1 Ru", "CH3CH2O*": "O to 3 Ru", "H*": "H to 3 Ru"}, "along_the_path": {"before": {"eV_against_the_top_on_the_structures_mesh": -0.61, "parting_O8–H9_Å": 0.98, "bonded": "O to 1 Ru"}, "top": {"eV_against_the_top_on_the_structures_mesh": 0.0, "parting_O8–H9_Å": 1.41, "bonded": "O to 1 Ru; H to 1 Ru"}, "after": {"eV_against_the_top_on_the_structures_mesh": -1.25, "parting_O8–H9_Å": 3.14, "bonded": "O to 3 Ru; H to 3 Ru"}}, "at_the_top": {"bonds_to_the_slab_Å": {"O8–Ru(s)": [2.14], "H9–Ru(s)": [1.96]}, "own_bonds_Å": {"C1–H2": 1.1, "C1–H3": 1.11, "C1–H4": 1.1, "C1–C5": 1.52, "C5–H6": 1.13, "C5–H7": 1.11, "C5–O8": 1.42}, "bader_charge_e": -0.39, "bader_charges_e": {"C1": 0.02, "H2": 0.01, "H3": -0.0, "H4": -0.01, "C5": 0.51, "H6": -0.04, "H7": -0.01, "O8": -0.97, "H9": 0.11}, "work_function_eV": {"the_layer_alone": 4.05, "with_it": 3.95}, "wavenumbers_cm-1": "1167i 54 66 120 141 202 260 348 427 607 770 849 869 1016 1071 1109 1229 1312 1344 1397 1409 1428 2592 2867 2880 2964 3008", "to_the_nearest_spectators_Å": ["H6–H(l) 2.25", "H6–H(l) 3.30"], "structure_Å": "C1 0.00 0.00 3.32; H2 -0.57 0.74 3.91; H3 -0.65 -0.34 2.49; H4 0.23 -0.87 3.96; C5 1.27 0.62 2.78; H6 1.82 -0.15 2.17; H7 1.95 0.91 3.61; O8 1.00 1.77 2.00; H9 2.07 2.23 1.21; Ru(s) 0.62 1.52 -0.09; Ru(s) 3.36 1.55 -0.10; H(l) 3.56 -1.29 3.04; H(l) 0.99 -3.33 1.87"}}, "notes": ["Some of the clean face's values are from a cell of another width.", "In RPBE the reactant lies above the free molecule at this structure, so barriers and rates from that state mean little there."], "doubts": ["The barrier to getting through the layer from the gas has no estimate here, and may be what limits this step."], "run_times": ["a search for a fragment's layers with the learned potential PET-MAD (212 atoms): 4,407 s on 16 vCPUs (AMD EPYC).", "anneals by molecular dynamics, and relaxations with a learned potential, and not DFT (132 atoms): 113 s on one shared H100.", "relaxations with a learned potential, and not DFT (132 atoms): 1 s on one shared H100.", "rev-vdW-DF2 relaxation of a slab in our DFT code, 4 runs (132 atoms): 158 to 423 s each on 16 vCPUs (AMD EPYC).", "a run of our DFT code that needed more memory (132 atoms): 815 s on 16 vCPUs (AMD EPYC).", "rev-vdW-DF2 single point on a slab in our DFT code, with a search for lower electronic states (132 atoms): 463 s on 32 vCPUs (AMD EPYC).", "a search for a fragment's poses with the learned potential PET-MAD (109 atoms): 677 s on 16 vCPUs (AMD EPYC).", "a search for a step's saddles with the learned potential PET-MAD, 2 runs (109 to 141 atoms): 717 to 1,498 s each on 16 vCPUs (AMD EPYC, Intel Xeon).", "a search for a fragment's poses among spectators with the learned potential PET-MAD (141 atoms): 581 s on 16 vCPUs (Intel Xeon).", "rev-vdW-DF2 search for a saddle and its ends in our DFT code, with the learned potential PET-MAD choosing the steps (141 atoms): 7,701 s on 16 vCPUs (Intel Xeon).", "r²SCAN+rVV10 single point on a slab in our DFT code, with a search for lower electronic states, 2 runs (132 to 141 atoms): 349 to 1,201 s each on 16 vCPUs (AMD EPYC, Intel Xeon).", "optB88-vdW single point on a slab in our DFT code, with a search for lower electronic states, 2 runs (132 to 141 atoms): 102 to 240 s each on 16 vCPUs (AMD EPYC, Intel Xeon).", "RPBE single point on a slab in our DFT code, with a search for lower electronic states, 2 runs (132 to 141 atoms): 103 to 132 s each on 16 vCPUs (AMD EPYC).", "rev-vdW-DF2 single point on a slab in our DFT code, with a search for lower electronic states, 2 runs (132 to 141 atoms): 83 to 1,084 s each on 16 vCPUs (AMD EPYC).", "rev-vdW-DF2 force constants of an adsorbate by finite differences in our DFT code, 2 runs (141 atoms): 973 to 1,198 s each on 16 vCPUs (AMD EPYC, Intel Xeon)."]}